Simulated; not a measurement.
{"formula": "AgZn2AlTe4", "space_group": "I-42m", "property": "spin–orbit splittings at the band edges", "method": {"name": "r²SCAN with spin–orbit coupling", "program": "dft", "known_error": "In our tests on 11 semiconductors with no atom heavier than tellurium, r²SCAN's split-off energies were typically 5% under the measured ones (in Carrier and Wei, arXiv:cond-mat/0403409), while its gaps are usually too narrow, and its spin splittings have had only one test against measurement (Sakano et al., arXiv:1205.3005)."}, "notes": ["The bands, and so the gap, were made self-consistent with spin–orbit coupling, with no atom moved.", "The remaining notes are on the crystal's structure and ground state.", "r²SCAN+rVV10 puts Cu's and Ag's filled d levels too high, so such a compound's gap is typically 0.6 to 1.1 eV too narrow, and can close.", "With spin–orbit coupling a gap in r²SCAN+rVV10 is usually too narrow, so it needn't be nearer the real one than the gap without."], "values": {"r²SCAN_gap_without_the_coupling_eV": 1.64, "r²SCAN_gap_with_the_coupling_eV": 1.43, "valence_top_at": "Γ", "conduction_bottom_at": "Γ", "valence_split_off_energy_eV": 0.72, "valence_spin_splitting_meV": 3, "valence_spin_splitting_coefficient_α_eV_Å": 0.18, "conduction_spin_splitting_meV": 0, "conduction_spin_splitting_coefficient_α_eV_Å": "under 0.05"}, "structure": {"cell": {"a": 6.202, "c": 12.132}, "sites": [["Ag", "2a", 0, 0, 0], ["Zn", "4d", 0, 0.5, 0.25], ["Al", "2b", 0, 0, 0.5], ["Te", "8i", 0.2405, 0.2405, 0.3718]], "relaxed_in": "r²SCAN+rVV10", "starting_structure": "a calculated one, made by putting other elements into a structure from the Materials Project or the Crystallography Open Database and relaxing it with the learned potential PET-OMat"}, "ground_state": {"method": "r²SCAN+rVV10", "program": "dft", "energy_above_hull_meV_per_atom": 5, "magnetic_order": "none"}, "notes_on_the_results": {"notes": ["Without the coupling, the valence edge at Γ has three levels within 71 meV. With it, the second pair of levels there lies 49 meV lower than the first, and the third 745 meV lower. That fits one threefold level which the crystal field has split, with a split-off energy of 718 meV, though the levels' orbitals weren't examined.", "Without the coupling, the conduction edge isn't a threefold level that lies clear of the other bands, so it gets no split-off energy.", "Spins at the valence edge: the band's two branches lie 2.7 meV apart. The edge lies 0.007 Å⁻¹ from Γ, where time reversal makes them meet, and under 1 meV higher than the band there. Near Γ they part by 2αk, with a linear coefficient α of 0.18 eV Å across [0 0 1] and next to nothing along it. The spins turn the opposite way to k as k goes round the point, in Dresselhaus's pattern. Their component along any one axis makes up at most 50% of their squared length, with each direction of k weighted by its splitting squared.", "Spins at the conduction edge: the band's two branches lie within 1 meV of each other. Near Γ they have no splitting that is linear in k, or one with a coefficient under 0.05 eV Å."]}, "run_times": {"this_property": ["r²SCAN single point, 2 runs (8 atoms): 4 s (36 k-points) and 17 s (200 k-points) on 4 vCPUs (AMD EPYC).", "r²SCAN single point with band energies, 2 runs (8 atoms, 36 k-points): 13 s (bands at 13 k-points) and 26 s (bands at 49 k-points) on 4 vCPUs (AMD EPYC).", "r²SCAN+SOC single point with band energies (8 atoms, 36 k-points, with a search for the band edges): 70 s on 16 vCPUs (AMD EPYC).", "Together these used 23 vCPU-minutes."]}}